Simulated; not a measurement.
{"formula": "HfRhCu", "space_group": "Cmcm", "property": "optical response and colour of a metal", "method": {"name": "r²SCAN", "program": "dft", "known_error": "In our tests on 21 metals, its reflectance near 633 nm missed the measured one by 4 percentage points in the median, but by 19 to 28 in copper, TiN and AuAl₂, and in an earlier test by 38 in VN."}, "notes": ["The spectrum is that of independent particles, without local fields or spin–orbit coupling. The free electrons' damping isn't calculated, but taken as 0.1 eV. The transitions between bands are smeared by 0.1 eV, and their lifetimes, which would smooth peaks and dips, are left out.", "A reflectance is a flat surface's at normal incidence, and the colour is that of its mirror reflection in daylight. They and ε are means over polarisations. The film is free-standing and has that mean ε, and the sunlight is AM1.5G. The sphere is far smaller than the wavelength, and a value for a range is a mean over photon energy.", "r²SCAN puts the filled d bands of Cu too high, so any transitions from them begin too low, in a true metal by some tenths of an eV.", "The lowest plasmon is taken as the first energy at which ε₁ rises through zero with an ε₂ under 2, or under 5 if that zero is sharp. The strongest peak of energy loss can lie far higher. Over 8 eV ε₁ often grazes zero, so the plasmon can be many eV wide, and another zero could have counted. Its energy hasn't been tested against measurement."], "values": {"unscreened_plasma_energy_of_free_electrons_eV": 4.18, "least_unscreened_plasma_energy_over_polarisations_eV": 3.74, "polarisation_of_plasmon_and_onset": "along a", "lowest_plasmon_eV": 11.04, "interband_onset_eV": null, "reflectance_percent": {"450 nm": 48, "550 nm": 51, "633 nm": 55, "650 nm": 56}, "permittivity_at_633_nm": {"ε1": -1.7, "ε2": 20}, "interband_ε2": {"0.5 eV": 103, "0.75 eV": 53, "1 eV": 29, "1.25 eV": 19, "1.5 eV": 22, "2 eV": 20, "3 eV": 15, "5 eV": 8.6}, "plasmonic_quality_−ε1/ε2_at_633_nm": 0.08, "colour_CIELAB": {"L*": 77, "a*": 2, "b*": 4, "C*": 4}, "sunlight_absorbed_by_an_opaque_piece_percent": 40, "daylight_through_a_10_nm_film_percent": 26, "width_of_hyperbolic_range_eV": 0.0, "absorption_of_a_small_sphere_in_water_um2_per_um3": {"400 to 700 nm": 15, "700 to 1350 nm": 5.8}, "mean_interband_ε2_from_800_to_2500_nm": 39}, "structure": {"cell": {"a": 4.201, "b": 8.947, "c": 5.045}, "sites": [["Hf", "4c", 0, 0.2909, 0.25], ["Rh", "4c", 0, 0.6013, 0.25], ["Cu", "4a", 0, 0, 0]], "relaxed_in": "r²SCAN", "starting_structure": "a calculated one from the Alexandria database"}, "ground_state": {"method": "r²SCAN", "program": "dft", "energy_above_hull_meV_per_atom": 34, "magnetic_order": "none"}, "notes_on_the_results": {"notes": ["The free electrons' plasma energy is 4.18 eV (4.6 along a, 3.7 along b and 4.2 along c). The plasmon is given for light polarised along a, where the crystal conducts best. That polarisation's ε₁ first rises through zero at 2.27 eV, but with an ε₂ of 12 that is too damped to count as a plasmon. The lowest zero that is sharp, or has little loss, is the plasmon at 11.04 eV.", "For light polarised along a, the ε₂ of the transitions between bands is already over 1 at 0.3 eV, the lowest energy that is looked at, so no onset is given. A clear window, in which it stays under 1 just above the plasmon, is looked for only where the plasmon lies under 5 eV.", "At 633 nm, by axis, ε is −3.4 + 14i along a, 5.8 + 20i along b and −7.4 + 27i along c. Depending on the polarisation, it reflects 53% along a, 50% along b and 64% along c, a contrast of 14 points.", "The absorption of a small sphere of it in water has no strong, clear peak between 0.5 and 5 eV, but rises to 58 μm² per μm³ by 5 eV. The sphere's plasmon needs ε₁ near −3.5 and a small ε₂.", "From 1.23 eV to 3.56 eV, ε₁ is negative for one polarisation and positive for another, and that is the widest of several such stretches. But to count as hyperbolic it has to be larger in size than ε₂ in both, and no such range is 0.05 eV wide. Within that stretch it comes nearest at 1.57 eV, where ε is −4.8 + 15i along a, 5.8 + 18i along b and 1.0 + 38i along c."]}, "run_times": {"this_property": ["r²SCAN single point with independent-particle optics (6 atoms, 600 k-points, 300-point k-mesh for the optics, 113 bands, k·p interpolation between the k-points): 2.0 min on 4 vCPUs (Intel Xeon)."]}}